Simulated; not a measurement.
{"material": "amorphous SiO₂/largely crystalline HfO₂ with an oxide layer of 50% Ag and 50% Sr, at 10.9×10¹⁴ cations/cm²", "family": "thinner and thicker dipole layers between amorphous silica and largely crystalline hafnia", "design": {"dopant": "Ag", "codopant": "Sr", "share": 50, "cations": 12}, "added_cations_1e14_per_cm2": {"Ag": 5.44, "Sr": 5.44}, "method": "Learned potentials made this structure. NEP89 quenched the two films, and PET-MAD relaxed them, and then, with every mass set to 25 u, melted the middle of the stack at 5000 K, held it at 3200 K for 4.5 ps, cooled it to 1400 K in 9 ps and then to 100 K, and relaxed it. r²SCAN at 500 eV (PAW, Γ point, dipole correction) then relaxed it for up to 12 steps, towards 0.12 eV/Å. Atoms tagged 0 stayed where the potentials put them, and those tagged 2 moved as one body. The undoped stacks' and crystalline oxides' values were calculated beforehand in the DFT code, with the same PAW files. A threshold shift is the vacuum step of a blank, which is the same stack with a layer of HfO₂, less this stack's. The blank's layer has as many cations as this one. What HSE06 adds to the blank is taken from a blank with eight. No cell was tested for whether bonds still join the silica to the hafnia.", "check_against_measurements": "At this dose the method failed its check. With La, Al and Y, mean shifts from the blank were 0.37 V off, where predicting no shift gives 0.29, though the three came out in the measured order. From the stack with no layer, which wasn't the check's zero, they were 0.20 V off. The measured values were interpolated or scaled from other doses, and the other elements and quantities are unchecked at this one. No measured shift was compared for Ag. Measured with Sr alone, in other stacks: the most negative of five caps of unknown dose (Kirsch et al., Applied Physics Letters, 2008), whose shifts were 0.25 to 0.6 V in size (Sivasubramani et al., VLSI Symposium 2007).", "limits": "There is no silicon channel, gate metal or fixed charge, and the layer was put at the interface by hand. The potentials have no explicit long-range electrostatics. PET-MAD's energies favour large dipoles more than r²SCAN's do, so it probably exaggerates differences between layers. The slab's free faces can set its gap. The melt's height is fixed by an assumed volume for each oxide, which the added thickness mostly repeats.", "note": "This is one small glass. Its step scatters from glass to glass by 0.6 to 1.2 V, depending on the layer, so only the mean of many is a prediction. A state's shares are as the DFT code divides it among the atoms, and another division would give other shares.", "zero_of_the_shifts": "The blank only adds HfO₂ to HfO₂, which should shift nothing, yet its vacuum step lies 0.41 ± 0.05 V from that of the stack with no layer, for an unknown cause. So the zero of these shifts is unsure by about that much, and those from the blank were mostly more negative than the measured ones.", "threshold_shift_of_all_cells_V": {"mean": -1.502, "standard_error": 0.084, "cells": 121, "mean_from_the_stack_with_no_layer": -1.075}, "r2SCAN": {"vacuum_step_hafnia_less_silica_eV": -0.644, "slab_gap_eV": 1.8, "highest_filled_state_shares": {"O": 0.53, "Si": 0.0, "Hf": 0.03, "Ag": 0.43, "Sr": 0.01}, "lowest_empty_state_shares": {"O": 0.39, "Si": 0.03, "Hf": 0.03, "Ag": 0.53, "Sr": 0.02}, "threshold_shift_V": -0.755, "largest_force_left_eV_per_angstrom": 1.114, "dopants": {"Ag": {"effective_coordination_number": 3.33, "oxygen_bond_angstrom": 2.349, "share_of_its_oxygens_on_Si": 0.24, "share_of_its_oxygens_on_Hf": 0.76}, "Sr": {"effective_coordination_number": 5.07, "oxygen_bond_angstrom": 2.534, "share_of_its_oxygens_on_Si": 0.48, "share_of_its_oxygens_on_Hf": 0.6}}, "Si_O_Si_bridges": 43, "oxygens_on_one_Si": 9, "O_O_bonds": 0}, "structure_from_the_learned_potentials": {"cell_angstrom": [10.5, 10.5, 30.0], "elements": "O Si O O O Si Si Si Si O O Si O O Si O O Si O O O Si O O O O O Si Si Si O O O O O Si O Si O Si O O O Si Si O O O Si Si O O Si O Si O O O O O O Si O O Si O O O O O O Si Hf O O Hf O Hf O Hf O O Hf O Hf O O O O O Hf Hf Hf O O Hf O O O Hf O Hf O Hf O O O O Hf Hf Hf Hf O Hf O O O Hf O O O O O Hf O Hf O O O O Hf O O O O Hf O O O O O Hf O O O O Ag Sr O O O O O Ag Sr Ag Ag Sr Ag Sr O O Ag Sr Sr", "tags": "000101101000011110101101111000110100010111000001100111101000011001010111222211211122221111112221221122221111221112222112212122111112211121222211111111111111111111111", "positions_angstrom": [[9.705, 2.914, 5.375], [5.353, 4.503, 6.786], [2.316, 9.972, 5.9], [5.829, 3.734, 10.74], [0.91, 6.389, 7.716], [9.551, 7.333, 11.976], [5.705, 8.949, 11.142], [0.956, 6.766, 6.116], [2.989, 7.403, 11.399], [6.154, 0.969, 7.982], [7.594, 1.298, 5.813], [10.492, 2.656, 8.526], [0.578, 3.699, 7.43], [7.143, 8.507, 10.474], [4.593, 2.649, 11.015], [1.899, 7.34, 10.17], [1.606, 10.108, 10.597], [9.18, 1.547, 6.152], [5.394, 10.203, 10.206], [6.654, 5.392, 6.407], [0.72, 4.553, 11.834], [1.258, 9.548, 12.065], [1.204, 1.643, 8.903], [1.253, 0.141, 13.258], [6.704, 8.698, 15.098], [5.135, 1.845, 12.262], [8.56, 3.547, 12.129], [7.882, 5.614, 7.412], [3.874, 9.891, 6.436], [2.011, 6.292, 8.901], [10.316, 8.709, 12.103], [6.527, 6.136, 10.151], [5.508, 2.968, 6.269], [3.019, 5.876, 11.936], [10.183, 0.298, 5.802], [0.75, 9.684, 6.365], [4.953, 0.424, 5.734], [7.685, 7.184, 9.709], [9.308, 1.839, 7.75], [2.236, 4.628, 11.234], [9.648, 0.145, 9.978], [3.156, 3.323, 11.5], [0.666, 5.363, 5.293], [6.073, 1.426, 6.416], [3.725, 6.947, 6.599], [9.153, 5.271, 6.568], [5.13, 4.514, 8.407], [2.136, 4.849, 9.616], [10.013, 3.445, 11.503], [10.303, 4.247, 6.109], [4.221, 5.457, 6.141], [9.942, 3.361, 9.872], [0.608, 0.134, 9.359], [4.496, 10.08, 14.938], [6.298, 4.664, 9.513], [3.804, 10.355, 8.001], [0.145, 2.043, 12.077], [2.442, 7.147, 5.663], [4.506, 8.368, 6.362], [0.769, 9.697, 7.999], [0.193, 8.203, 5.9], [5.979, 9.865, 14.24], [6.066, 9.472, 12.622], [7.91, 7.113, 8.063], [4.909, 0.551, 8.95], [2.382, 8.442, 12.481], [7.689, 4.542, 8.633], [4.299, 1.891, 9.624], [3.37, 6.848, 8.195], [4.504, 7.886, 11.08], [9.12, 6.919, 10.491], [0.153, 1.382, 13.6], [1.055, 6.554, 24.268], [1.046, 2.552, 22.7], [1.054, 5.077, 22.884], [4.552, 1.3, 24.28], [9.826, 5.125, 17.06], [5.435, 1.112, 16.339], [2.804, 5.404, 24.7], [1.209, 2.376, 20.618], [4.616, 0.045, 17.842], [10.01, 0.03, 17.172], [6.302, 3.963, 23.174], [6.304, 0.152, 24.707], [1.051, 1.297, 24.28], [8.05, 10.331, 22.886], [5.935, 1.399, 20.007], [2.754, 3.912, 21.033], [2.849, 8.897, 21.073], [3.145, 6.666, 19.835], [4.632, 4.193, 16.392], [4.516, 2.703, 20.509], [8.053, 6.553, 24.271], [4.549, 7.801, 22.693], [1.052, 10.332, 22.879], [9.766, 4.612, 19.065], [2.801, 2.594, 24.655], [8.048, 2.554, 22.695], [4.308, 3.812, 18.82], [9.728, 9.926, 19.028], [6.305, 7.843, 24.648], [8.052, 1.302, 24.279], [4.554, 10.328, 22.892], [2.802, 3.962, 23.179], [5.741, 5.86, 16.722], [6.327, 3.67, 21.079], [1.106, 3.427, 18.851], [8.602, 6.017, 19.746], [6.302, 9.215, 23.176], [9.802, 9.218, 23.165], [6.34, 10.149, 19.016], [2.584, 4.919, 19.033], [7.097, 0.489, 17.354], [4.553, 6.548, 24.275], [2.796, 7.846, 24.646], [9.795, 2.598, 24.656], [8.048, 7.803, 22.686], [1.281, 7.746, 20.478], [2.835, 5.284, 17.066], [9.804, 5.408, 24.698], [4.552, 5.077, 22.885], [8.34, 3.193, 18.754], [9.803, 7.849, 24.636], [4.655, 7.78, 20.554], [4.549, 2.55, 22.695], [2.801, 9.214, 23.171], [4.417, 4.143, 14.479], [3.708, 2.202, 16.368], [9.095, 6.538, 13.201], [6.311, 9.14, 21.035], [7.85, 7.607, 20.604], [9.804, 0.154, 24.696], [6.303, 5.402, 24.699], [9.845, 8.624, 20.917], [2.973, 1.468, 20.19], [7.834, 2.375, 20.494], [2.798, 0.152, 24.699], [0.426, 0.807, 19.802], [8.052, 5.081, 22.883], [1.055, 7.803, 22.682], [6.3, 2.594, 24.65], [9.801, 3.965, 23.179], [6.166, 6.522, 20.814], [0.8, 5.878, 19.769], [0.864, 2.324, 14.686], [5.295, 8.344, 18.781], [1.425, 4.081, 15.864], [8.166, 0.838, 11.628], [6.312, 2.975, 16.217], [6.538, 0.88, 14.484], [8.247, 0.511, 19.928], [9.202, 0.854, 13.95], [9.782, 3.462, 20.953], [6.281, 5.239, 18.914], [2.292, 0.686, 17.972], [7.603, 7.025, 17.194], [9.448, 5.922, 15.171], [8.73, 2.029, 16.501], [0.064, 7.202, 17.442], [6.547, 3.401, 13.611], [7.998, 8.666, 18.838], [0.975, 8.705, 18.746], [8.68, 9.352, 15.862], [4.602, 7.978, 16.529], [3.242, 1.964, 13.928]]}, "structure_after_r2SCAN": {"cell_angstrom": [10.5, 10.5, 30.0], "elements": "O Si O O O Si Si Si Si O O Si O O Si O O Si O O O Si O O O O O Si Si Si O O O O O Si O Si O Si O O O Si Si O O O Si Si O O Si O Si O O O O O O Si O O Si O O O O O O Si Hf O O Hf O Hf O Hf O O Hf O Hf O O O O O Hf Hf Hf O O Hf O O O Hf O Hf O Hf O O O O Hf Hf Hf Hf O Hf O O O Hf O O O O O Hf O Hf O O O O Hf O O O O Hf O O O O O Hf O O O O Ag Sr O O O O O Ag Sr Ag Ag Sr Ag Sr O O Ag Sr Sr", "tags": "000101101000011110101101111000110100010111000001100111101000011001010111222211211122221111112221221122221111221112222112212122111112211121222211111111111111111111111", "positions_angstrom": [[9.705, 2.914, 5.375], [5.353, 4.503, 6.786], [2.316, 9.972, 5.9], [5.89, 3.87, 10.764], [0.91, 6.389, 7.716], [9.82, 7.362, 11.862], [5.603, 8.781, 10.902], [0.956, 6.766, 6.116], [3.065, 7.31, 11.263], [6.154, 0.969, 7.982], [7.594, 1.298, 5.813], [10.492, 2.656, 8.526], [0.578, 3.699, 7.43], [7.062, 8.609, 10.199], [4.801, 2.66, 11.032], [1.791, 7.248, 10.206], [1.74, 10.043, 10.454], [9.18, 1.547, 6.152], [5.236, 10.182, 10.248], [6.654, 5.392, 6.407], [0.881, 4.472, 11.79], [1.531, 9.523, 11.954], [1.204, 1.643, 8.903], [1.688, 0.165, 13.065], [7.316, 7.864, 14.461], [5.499, 1.893, 12.215], [8.756, 3.486, 12.2], [7.882, 5.614, 7.412], [3.874, 9.891, 6.436], [2.011, 6.292, 8.901], [10.603, 8.694, 12.145], [6.678, 6.16, 10.201], [5.508, 2.968, 6.269], [3.142, 5.822, 11.888], [10.183, 0.298, 5.802], [0.75, 9.684, 6.365], [4.953, 0.424, 5.734], [7.746, 7.278, 9.672], [9.308, 1.839, 7.75], [2.382, 4.548, 11.189], [9.71, 0.164, 10.069], [3.332, 3.276, 11.508], [0.666, 5.363, 5.293], [6.073, 1.426, 6.416], [3.725, 6.947, 6.599], [9.153, 5.271, 6.568], [5.13, 4.514, 8.407], [2.252, 4.831, 9.579], [10.161, 3.39, 11.465], [10.303, 4.247, 6.109], [4.221, 5.457, 6.141], [9.964, 3.415, 9.846], [0.62, 0.129, 9.364], [5.18, 9.389, 15.068], [6.316, 4.736, 9.497], [3.804, 10.355, 8.001], [0.356, 1.982, 11.897], [2.442, 7.147, 5.663], [4.506, 8.368, 6.362], [0.769, 9.697, 7.999], [0.193, 8.203, 5.9], [6.391, 9.094, 13.98], [5.781, 8.757, 12.462], [7.91, 7.113, 8.063], [4.909, 0.551, 8.95], [2.669, 8.428, 12.35], [7.689, 4.542, 8.633], [4.444, 1.944, 9.63], [3.37, 6.848, 8.195], [4.452, 7.701, 10.531], [9.194, 7.163, 10.423], [0.532, 1.335, 13.398], [2.03, 6.2, 23.732], [2.021, 2.197, 22.164], [2.029, 4.723, 22.348], [5.527, 0.946, 23.744], [10.84, 4.799, 16.556], [6.262, 0.692, 15.82], [3.779, 5.049, 24.164], [2.149, 1.982, 20.086], [5.696, 0.267, 17.718], [10.843, -0.538, 16.579], [7.277, 3.609, 22.638], [7.279, -0.203, 24.17], [2.026, 0.942, 23.744], [9.025, 9.976, 22.35], [7.011, 0.947, 19.855], [3.742, 3.506, 20.537], [3.795, 8.624, 20.53], [4.101, 6.305, 19.542], [5.325, 3.67, 16.164], [5.489, 2.219, 19.99], [9.028, 6.198, 23.734], [5.524, 7.446, 22.156], [2.027, 9.978, 22.342], [10.759, 4.278, 18.536], [3.776, 2.239, 24.118], [9.023, 2.199, 22.158], [5.228, 3.364, 18.321], [10.679, 9.526, 18.477], [7.28, 7.489, 24.112], [9.027, 0.947, 23.742], [5.528, 9.974, 22.355], [3.777, 3.607, 22.642], [6.701, 5.231, 16.01], [7.279, 3.347, 20.527], [2.067, 3.113, 18.393], [9.624, 5.657, 19.282], [7.277, 8.86, 22.64], [10.776, 8.863, 22.628], [7.32, 9.888, 18.528], [3.521, 4.59, 18.718], [7.97, -0.014, 16.672], [5.528, 6.193, 23.739], [3.771, 7.492, 24.109], [10.77, 2.243, 24.12], [9.023, 7.448, 22.149], [2.246, 7.419, 19.975], [3.883, 5.11, 16.841], [10.778, 5.054, 24.162], [5.527, 4.722, 22.349], [9.216, 2.95, 18.268], [10.778, 7.494, 24.099], [5.599, 7.536, 20.016], [5.524, 2.195, 22.159], [3.776, 8.86, 22.634], [4.584, 4.027, 14.366], [4.454, 1.744, 15.956], [9.502, 6.316, 12.931], [7.3, 8.786, 20.495], [8.813, 7.227, 20.071], [10.779, -0.201, 24.16], [7.278, 5.047, 24.162], [10.809, 8.312, 20.372], [3.896, 1.043, 19.819], [8.812, 2.064, 20.026], [3.773, -0.203, 24.163], [1.378, 0.471, 19.155], [9.027, 4.726, 22.347], [2.03, 7.448, 22.146], [7.274, 2.24, 24.113], [10.776, 3.611, 22.643], [7.083, 6.212, 20.07], [1.754, 5.584, 19.229], [1.179, 2.317, 14.475], [6.035, 8.213, 18.197], [2.279, 4.405, 15.159], [8.161, 0.919, 11.89], [6.959, 2.547, 15.49], [7.077, 0.049, 13.921], [9.234, 0.262, 19.189], [9.664, 0.659, 13.814], [10.746, 3.1, 20.433], [7.337, 4.773, 18.291], [3.348, 0.02, 17.636], [8.348, 6.72, 16.652], [10.193, 5.586, 14.749], [9.596, 1.716, 16.157], [0.855, 7.045, 16.782], [6.826, 4.288, 13.408], [8.91, 8.273, 18.312], [1.984, 8.345, 18.217], [9.311, 8.937, 15.267], [5.249, 7.173, 16.206], [3.587, 1.854, 13.784]]}, "run_times": ["melt and quench of 2 cells with the learned potential PET-MAD, 64 runs (165 atoms): 2,866 to 7,043 s each on 4 vCPUs (AMD EPYC, Intel Xeon).", "r²SCAN relaxation, 124 runs (165 atoms): 115 to 1,288 s each on 16 vCPUs (AMD EPYC, Intel Xeon).", "HSE06 single point, 4 runs (165 atoms): 513 to 999 s each on 16 vCPUs (AMD EPYC, Intel Xeon)."]}